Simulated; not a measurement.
{"formula": "CaZnOS", "space_group": "Pnma", "property": "orbital make-up of the electronic states", "method": {"name": "r²SCAN, with Löwdin's projections of the states", "program": "our DFT code", "known_error": "In our tests on 61 crystals, our DFT code and VASP agreed within 0.05 eV on a centre and 1 point on a share nine times in ten, but another choice of orbitals often changes a share by 10 to 60% of itself, and typically moves a centre by 0.1 eV, or by 0.3 for an early metal's d and 0.7 for a metal's p."}, "notes": ["Our DFT code projects the states on free atoms' orbitals, made orthogonal by Löwdin's method, and our own script averages over energy, so counts and shares are approximate.", "A shell's centre is the mean energy of the middle 80% of its filled states, over all its element's atoms, and its marks are the means around their 10% and 90% points. Its count includes its share of the bonds, so a formally empty shell has one too.", "What a shell has below the lowest energy that is counted, as in the 2s bands of N, O and F, is left out, so its count can be short.", "In our tests against measurement (in arXiv:1505.05245 and arXiv:2007.11150), r²SCAN put the d states of Zn and Cd 1.6 to 3.2 eV too high.", "Energies are from the valence-band top, and states are counted down to −12 eV, or −17 for Zn 3d. A shell may have gaps between its marks, so its centre is a mean and needn't be a level. Weight in a distant band can pull a mark far out, and the centre too.", "The shares of the highest filled and the lowest empty state are means over any states that are degenerate with them. Those within 0.3 eV can differ, since a flatter band nearby can outweigh that state.", "The empty d shell of Ca is projected on for the shares, and not for the counts.", "The d shell of Ca is wide enough to take in part of the neighbours' states, so its weight in the filled states can be too high.", "The remaining notes are on the crystal's structure and ground state.", "The gap in r²SCAN is typically 20 to 30% too narrow, by our tests."], "caution": "Some of these results are doubtful; see the notes after them.", "structure": {"cell": {"a": 5.711, "b": 3.749, "c": 13.141}, "sites": [["Ca", "4c", 0.2479, 0.25, 0.0919], ["Zn", "4c", 0.1608, 0.25, 0.8143], ["O", "4c", 0.3143, 0.25, 0.6849], ["S", "4c", 0.2429, 0.25, 0.4171]], "relaxed_in": "r²SCAN", "starting_structure": "a calculated one from the Open Quantum Materials Database"}, "values": {"filled_shells": {"Zn 3d": {"electrons_per_atom": 9.9, "centre_eV": -5.33, "lower_mark_eV": -5.8, "upper_mark_eV": -3.6}, "O 2p": {"electrons_per_atom": 5.4, "centre_eV": -2.3, "lower_mark_eV": -5.2, "upper_mark_eV": -0.9}, "S 3p": {"electrons_per_atom": 5.4, "centre_eV": -1.84, "lower_mark_eV": -4.3, "upper_mark_eV": -0.6}}, "shares_within_0.3_eV_of_the_valence_band_top_percent": {"S 3p": 66, "O 2p": 22, "Zn 3d": 9, "Ca 3d": 2, "the rest": 2}, "shares_within_0.3_eV_of_the_conduction_band_bottom_percent": {"S 3p": 6, "O 2p": 3, "Ca 3d": 3, "the rest": 88}, "shares_of_the_highest_filled_state_percent": {"S 3p": 75, "O 2p": 16, "Zn 3d": 8, "the rest": 1}, "shares_of_the_lowest_empty_state_percent": {"S 3p": 3, "Ca 3d": 3, "O 2p": 2, "the rest": 92}}, "ground_state": {"method": "r²SCAN", "program": "our DFT code", "energy_above_hull_meV_per_atom": 24, "magnetic_order": "none"}, "notes_on_the_results": {"notes": ["The rest of the states lies in shells that aren't named, such as most elements' outer s, or in no orbital, as between the atoms. At the conduction-band bottom it is so large that the named shells are a poor description. Most metals' empty p shells aren't projected on, so their neighbours' counts and shares take in part of that weight.", "The remaining notes are on the crystal's structure and ground state.", "Another structure of this formula, one from the Materials Project in space group P6_3mc, lies 19 meV per atom below the crystal."]}, "run_times": {"this_property": ["Our DFT code, r²SCAN single point with density of states, 2 runs (16 atoms, 105 k-points, 750-point k-mesh for the density of states): 20 to 38 s each on 16 vCPUs.", "Of these, the runs added for the analysis of the shells (methods run: r²SCAN) used 5.3 vCPU-minutes.", "Of these, the runs added for the analysis of the band edges (methods run: r²SCAN) used 10 vCPU-minutes.", "A calculation may also rest on runs that weren't added for it."]}}